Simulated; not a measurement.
{"formula": "Cu6VWSe8", "space_group": "F-43m", "property": "effective masses", "method": {"name": "r²SCAN without spin–orbit coupling or phonons, as the bare bands' conductivity masses, averaged over each edge's carriers at 300 K", "program": "The DFT code and BoltzTraP2 26.3.1", "known_error": "We have no test on magnets, whose masses depend strongly on the functional."}, "notes": ["The distance to the next band is the least at one k-point, among the states within 0.1 eV of the edge.", "The masses are averaged over magnetic domains.", "A density-of-states mass is that of one band with both spins which would hold as many carriers.", "Spin–orbit coupling on its heavy atoms can change the masses markedly.", "The moments are held in their order, which a real crystal may have lost at 300 K. Another order, even of nearly the same energy, can halve or double a heavy mass.", "The calculated cell is nearly 8 copies of a smaller one. That folds the bands, so the next band can be the same one, brought from another wavevector.", "The remaining notes are on the crystal's structure and ground state.", "r²SCAN can choose the wrong magnetic order, or give one to a crystal that really has none."], "caution": "Some of these results are doubtful; see the notes after them.", "structure": {"cell": {"a": 11.235}, "sites": [["Cu", "24f", 0.2509, 0, 0], ["V", "4a", 0, 0, 0], ["W", "4b", 0.5, 0.5, 0.5], ["Se", "16e", 0.1226, 0.1226, 0.1226], ["Se", "16e", 0.623, 0.623, 0.623]], "relaxed_in": "r²SCAN", "starting_structure": "a calculated one, made by putting other elements into a structure from the Materials Project or the Crystallography Open Database and relaxing it with the learned potential PET-OMat"}, "values": {"electron_mass_mₑ": 2.9, "electron_density_of_states_mass_mₑ": 5.6, "effective_density_of_conduction_states_at_300_K_per_cm3": 3.3e+20, "distance_to_the_next_conduction_band_of_its_spin_eV": 0.04, "distance_to_the_conduction_bottom_of_the_other_spin_eV": 0.01, "hole_mass_mₑ": 2.1, "hole_density_of_states_mass_mₑ": 3.6, "effective_density_of_valence_states_at_300_K_per_cm3": 1.7e+20, "distance_to_the_next_valence_band_of_its_spin_eV": 1.12, "distance_to_the_valence_top_of_the_other_spin_eV": 0.99}, "ground_state": {"method": "r²SCAN", "program": "dft", "energy_above_hull_meV_per_atom": 25, "magnetic_order": "ferromagnetic", "kind_of_order_is_decided_in_this_method": false}, "notes_on_the_results": {"notes": ["The gap of these bands, 0.13 eV, is well under HSE06's, 1.26, but HSE06 can overstate the gaps of such compounds, so either may be the nearer.", "The real crystal may be a metal, without these band edges.", "The remaining notes are on the crystal's structure and ground state.", "A distortion to a lower symmetry strains the crystal by up to 0.9% and shifts atoms by up to 0.03 Å, which is averaged out in the structure that is given.", "The ground state's band edges weren't searched for again with spin–orbit coupling, so its gap with that may be too wide.", "Calculated moments can open a gap as narrow as this crystal's in one that is really a metal, as r²SCAN's do in TaSe₂, though a real gap may also be wider."]}, "run_times": {"this_property": ["r²SCAN single point with band energies, 6 runs (16 atoms, 5×5×5 k-mesh, spin-polarised): from 23 s (bands at 11 k-points) to 3.6 min (bands at 320 k-points) on 16 vCPUs (AMD EPYC), summing to 10 min.", "BoltzTraP2, band interpolation and Boltzmann transport (16 atoms, 9 bands, 383 irreducible k-points): 8 s on 4 vCPUs (AMD EPYC).", "Together these used 2.8 vCPU-hours."]}}